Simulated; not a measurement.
{"formula": "SrCr(AsO4)2", "space_group": "C2/m", "property": "effective masses", "method": {"name": "r²SCAN+U without spin–orbit coupling or phonons, as the bare bands' conductivity masses, averaged over each edge's carriers at 300 K", "program": "The DFT code and BoltzTraP2 26.3.1"}, "notes": ["A carrier's mass is the harmonic mean over directions.", "The distance to the next band is the least at one k-point, among the states within 0.1 eV of the edge.", "The masses are averaged over magnetic domains.", "The moments are held in their order, which a real crystal may have lost at 300 K. Another order, even of nearly the same energy, can halve or double a heavy mass.", "Values are capped at 50 mₑ. A heavier mass is only rough, and the interpolation's noise can make it far too light.", "These masses can depend strongly on the U, and with the same U two codes differed by a quarter in one of our tests. Real carriers in such a crystal may hop as small polarons, which are left out.", "The remaining notes are on the crystal's structure and ground state.", "r²SCAN+U can choose the wrong magnetic order, or give one to a crystal that really has none."], "caution": "Some of these results are doubtful; see the notes after them.", "structure": {"cell": {"a": 7.956, "b": 5.403, "c": 7.424, "beta": 94.3}, "sites": [["Sr", "2a", 0, 0, 0], ["Cr", "2c", 0, 0, 0.5], ["As", "4i", 0.3734, 0, 0.7107], ["O", "4i", 0.2313, 0, 0.5265], ["O", "4i", 0.3058, 0, 0.9159], ["O", "8j", 0.0057, 0.2426, 0.307]], "relaxed_in": "r²SCAN+U (U = 1 eV on Cr)", "starting_structure": "a calculated one from the Alexandria database"}, "values": {"electron_mass_mₑ": 3.5, "electron_masses_by_direction_mₑ": {"along a": 1.7, "along b": 3.9, "normal to the ab plane": "over 50"}, "electron_density_of_states_mass_mₑ": 5.8, "effective_density_of_conduction_states_at_300_K_per_cm3": 3.5e+20, "distance_to_the_next_conduction_band_of_its_spin_eV": 1.9, "hole_mass_mₑ": 5.3, "hole_masses_by_direction_mₑ": {"at 15° from the normal to the bc plane": 3.4, "along b": 6.2, "at 15° from c": 9.2}, "hole_density_of_states_mass_mₑ": 4.5, "effective_density_of_valence_states_at_300_K_per_cm3": 2.4e+20, "distance_to_the_next_valence_band_of_its_spin_eV": 0.23}, "ground_state": {"method": "r²SCAN+U", "program": "dft", "energy_above_hull_meV_per_atom": 50, "magnetic_order": "antiferromagnetic"}, "notes_on_the_results": {"notes": ["Electrons: 1.67 mₑ along a, 3.92 along b and 300 normal to the ab plane, with a harmonic mean of 3.50. Their density-of-states mass, with all bands and valleys, is 5.85 mₑ. At the edge's own wavevector, the next band of its spin lies 1.98 eV higher. Among the states within 0.1 eV of the edge, that vertical distance falls to about 1.90 eV.", "The gap of these bands, 0.72 eV, is well under HSE06's, 2.36, but HSE06 can overstate the gaps of such compounds, so either may be the nearer.", "The magnetic cell is twice as large as the crystal's primitive cell. That folds the bands, so the next band can be the same one, brought from another wavevector.", "The remaining notes are on the crystal's structure and ground state.", "In our tests on oxides of tetravalent or pentavalent Cr, so narrow a gap in r²SCAN with a U was typically a quarter of HSE06's. So it may be several times too narrow, though the only one that we could set against measurement was too wide."], "on_the_method": {"known_error": "We have no test on magnets or on bands as narrow as its electrons' and holes', whose masses depend strongly on the functional and the U, and whose real carriers often hop as small polarons."}}, "run_times": {"this_property": ["r²SCAN+U single point with band energies, 4 runs (24 atoms, 128 k-points, spin-polarised): from 46 s (bands at 101 k-points) to 94 s (bands at 320 k-points) on 16 vCPUs (AMD EPYC), summing to 4.3 min.", "BoltzTraP2, band interpolation and Boltzmann transport (24 atoms, 8 bands, 352 irreducible k-points): 5 s on 4 vCPUs (AMD EPYC).", "Together these used 69 vCPU-minutes."]}}